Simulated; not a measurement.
{"formula": "Ba2CePoO6", "space_group": "R-3", "property": "refractive index and optical absorption", "method": {"name": "r²SCAN with spin–orbit coupling, by independent particles, with the shift that would give HSE06's gap without the coupling, and without excitons, local fields or phonons", "program": "dft", "known_error": "In our tests it missed 15 measured gaps of compounds of Tl, Pb or Bi by 0.4 eV on average, mostly too low, and eight refractive indices were 4% too high."}, "notes": ["Each transition is smeared by 0.1 eV, which limits how well an onset is placed.", "r²SCAN misplaces the f levels of Ce, so the transitions from or to them are unreliable.", "The remaining notes are on the crystal's structure and ground state.", "Nearly all the compounds of Po from which the hull is built are copies of like elements' compounds, so a missing competing phase is likelier than usual."], "caution": "The crystal's structure or ground state is in some doubt; see the notes after the results.", "structure": {"cell": {"a": 6.256, "c": 15.105}, "sites": [["Ba", "6c", 0, 0, 0.251], ["Ce", "3a", 0, 0, 0], ["Po", "3b", 0, 0, 0.5], ["O", "18f", 0.0013, 0.4332, 0.2504]], "relaxed_in": "r²SCAN", "starting_structure": "a guess, made by putting other elements into another crystal's structure, with its cell estimated from like compounds, by learned potentials and a fit to DFT's volumes"}, "values": {"refractive_index_at_long_wavelengths": 2.26, "electronic_permittivity": 5.1, "refractive_index_at_589_nm": 2.39, "refractive_index_at_589_nm_by_polarisation": {"across c": 2.4, "along c": 2.37}, "birefringence_at_long_wavelengths": 0.032, "birefringence_at_589_nm": 0.029, "abbe_number": 11, "onset_of_direct_absorption_at_1_per_μm_eV": 3.06, "onset_above_band_gap_eV": 0.36, "onset_of_direct_absorption_at_10_per_μm_eV": 3.22, "direct_absorption_at_589_nm_per_μm": 0, "efficiency_of_an_ideal_solar_cell_0.5_μm_thick_by_direct_absorption_percent": 4.3}, "ground_state": {"method": "r²SCAN", "program": "dft", "energy_above_hull_meV_per_atom": 0, "magnetic_order": "none"}, "notes_on_the_results": {"notes": ["Every transition is moved up by 1.34 eV, which without the coupling would make the least direct gap 2.86 eV, as in HSE06. The coupling narrows r²SCAN's least direct gap by 0.08 eV, to 1.44 eV, which the shift makes 2.78 eV. It narrows r²SCAN's band gap by 0.10 eV, and the same change turns the 2.80 eV in HSE06 into 2.70 eV.", "The polarisations' onsets lie close together: their spread, from where one reaches 1 per μm to where all do, is 0.05 eV.", "Up to 10 eV, the mean ε₂, smoothed by 0.1 eV, has peaks of 4.9 at 3.8 eV, 5.6 at 6.2 eV and 5.5 at 9.1 eV.", "Sunlight (AM1.5G) offers 4.0 mA/cm² above the band gap of 2.70 eV, of which a film 500 nm thick on a mirror, with no reflection at its front, absorbs 2.0 by direct transitions. With only the radiative loss of a perfect absorber with that gap, a film's efficiency would be 4.3%.", "Without the coupling, by the same functional and shift, absorption would reach 1 per μm at 3.24 eV, which is 0.44 eV above its band gap of 2.80 eV; the index at 589 nm would be 2.33; the Abbe number would be 13.0; a film's efficiency would be 2.6%.", "HSE06's own gap with the coupling is 2.43 eV, where this spectrum takes 2.70.", "The remaining notes are on the crystal's structure and ground state.", "Spin–orbit coupling narrows the gap in r²SCAN little, if at all. In our tests on such compounds of Pb, Bi or Po, that gap was typically 20 to 30% narrower than HSE06's, which may itself be too wide."]}, "run_times": {"this_property": ["r²SCAN single point (10 atoms, 4×4×4 k-mesh): 8 s on 4 vCPUs (Intel Xeon).", "HSE06 single point with band energies (10 atoms, 4×4×4 k-mesh, bands at 1 k-point): 66 s on 16 vCPUs (Intel Xeon).", "r²SCAN+SOC single point with band energies (10 atoms, 4×4×4 k-mesh, with a search for the band edges over many further k-points): 96 s on 16 vCPUs (Intel Xeon).", "r²SCAN+SOC single point with independent-particle optics (10 atoms, 162 k-points, 4,374-point k-mesh for the optics, 114 empty bands): 30 min on 32 vCPUs (Intel Xeon).", "r²SCAN single point with independent-particle optics (10 atoms, 162 k-points, 4,374-point k-mesh for the optics, 57 empty bands): 5.1 min on 16 vCPUs (Intel Xeon).", "r²SCAN single point with independent-particle optics (10 atoms, 98 k-points, 57 empty bands, k·p interpolation between the k-points): 5.8 min on 4 vCPUs (Intel Xeon).", "Together these used 18 vCPU-hours."]}}